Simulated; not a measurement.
{"formula": "ZrH2I2Br2", "space_group": "C2/m", "property": "band gap", "method": {"name": "HSE06, without phonons or spin–orbit coupling, but for the values that name the coupling", "program": "dft", "known_error": "In our tests on 150 semiconductors to which it gave 1 to 4 eV, HSE06 missed the measured gap by 0.3 eV on average, and was up to about 1 eV too narrow in ionic ones."}, "notes": ["HSE06's band edges were sought on its k-mesh, at points where the ground state's bands lie at or near their edges, and where its own levels pointed to a narrower gap. So a place that symmetry doesn't fix is usually taken from those bands, and is only rough.", "The change that spin–orbit coupling makes to the gap is from HSE06 made self-consistent with it.", "In our tests on 16 gaps under 4 eV, HSE06 with the coupling was 0.2 eV narrower than measured on average, and it can be 1 eV narrower in an ionic crystal.", "Coordinates of k are in the reciprocal axes of the conventional cell."], "structure": {"cell": {"a": 13.634, "b": 4.095, "c": 9.535, "beta": 131.55}, "sites": [["Zr", "2a", 0, 0, 0], ["H", "4i", 0.0349, 0, 0.5215], ["I", "4i", 0.432, 0, 0.142], ["Br", "4i", 0.2341, 0, 0.3113]], "relaxed_in": "r²SCAN+rVV10", "starting_structure": "a calculated one from the Alexandria database"}, "values": {"band_gap_eV": 1.95, "gap_type": "indirect, but nearly direct", "valence_top_at": "near k = (0, 0.21, 0)", "conduction_bottom_at": "zone-boundary point k = (1, 0, −0.5)", "least_direct_gap_eV": 1.96, "least_direct_gap_at": "zone-boundary point k = (1, 0, 0)", "band_gap_with_spin_orbit_eV": 1.73, "gap_type_with_spin_orbit": "indirect", "least_direct_gap_with_spin_orbit_eV": 1.83}, "ground_state": {"method": "r²SCAN+rVV10", "program": "dft", "energy_above_hull_meV_per_atom": 47, "band_gap_eV": 1.34, "band_gap_with_spin_orbit_eV": 1.17, "magnetic_order": "none"}, "run_times": {"this_property": ["HSE06 single point with band energies, 2 runs (7 atoms): 15 s (24 k-points, bands at 2 k-points) and 27 s (81 k-points, bands at 9 k-points) on 16 vCPUs (Intel Xeon).", "HSE06+SOC single point with band energies (7 atoms, 24 k-points, bands at 2 k-points): 71 s on 16 vCPUs (Intel Xeon).", "Together these used 30 vCPU-minutes."]}}